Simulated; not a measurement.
{"formula": "C8H24AlGe2P", "space_group": "P-1", "property": "Bader charges", "method": {"name": "r²SCAN+rVV10, with Bader's analysis of the density", "program": "our DFT code", "known_error": "In our tests on over 100 crystals, our DFT code's and VASP's mean charges of an element differed by 0.01 e in the median, and by about 0.3 e at most, in perchlorates, where our DFT code's match a calculation with all the electrons."}, "notes": ["Sites are numbered by element in the order of the structure's list, and are given only where an element's atoms differ by 0.05 e or more.", "A Bader charge is not an oxidation state: in a salt it's usually smaller, and in an alloy it also counts how the atoms share the space.", "Our own script averages the atoms' charges, and gives any maximum of the density on a bond between two like atoms of a non-metal or metalloid to those atoms.", "The remaining notes are on the crystal's structure and ground state.", "In a crystal of molecules, the gap in r²SCAN+rVV10 was typically 35 to 45% narrower than by G₀W₀ in our tests."], "structure": {"cell": {"a": 9.038, "b": 9.502, "c": 9.503, "alpha": 78.67, "beta": 78.74, "gamma": 64.3}, "sites": [["Al", "2i", 0.0279, 0.1379, 0.0754], ["Ge", "2i", 0.1851, 0.1421, 0.6617], ["Ge", "2i", 0.2716, 0.6907, 0.2328], ["C", "2i", 0.117, 0.18, 0.4701], ["C", "2i", 0.1545, 0.686, 0.8341], ["C", "2i", 0.2234, 0.3213, 0.6892], ["C", "2i", 0.2536, 0.125, 0.0678], ["C", "2i", 0.2573, 0.4872, 0.28], ["C", "2i", 0.3236, 0.7429, 0.4009], ["C", "2i", 0.3861, 0.9488, 0.6815], ["C", "2i", 0.4463, 0.6844, 0.0747], ["P", "2i", 0.0227, 0.8809, 0.1624], ["H", "2i", -0.0098, 0.7076, 0.542], ["H", "2i", 0.1074, 0.4261, 0.6965], ["H", "2i", 0.0852, 0.0871, 0.4522], ["H", "2i", 0.1265, 0.6763, 0.7304], ["H", "2i", 0.1692, 0.575, 0.9033], ["H", "2i", 0.1673, 0.487, 0.3749], ["H", "2i", 0.217, 0.1865, 0.3871], ["H", "2i", 0.2789, 0.2966, 0.7882], ["H", "2i", 0.2492, 0.2438, 0.0564], ["H", "2i", 0.2207, 0.7704, 0.4875], ["H", "2i", 0.2214, 0.4593, 0.1895], ["H", "2i", 0.3071, 0.0623, 0.1679], ["H", "2i", 0.2743, 0.6931, 0.8142], ["H", "2i", 0.307, 0.3448, 0.5977], ["H", "2i", 0.3564, 0.8435, 0.3688], ["H", "2i", 0.342, 0.067, -0.0212], ["H", "2i", 0.3795, 0.8574, 0.6325], ["H", "2i", 0.3781, 0.3952, 0.3034], ["H", "2i", 0.404, 0.9066, 0.7948], ["H", "2i", 0.4242, 0.655, 0.9779], ["H", "2i", 0.4366, 0.4055, 0.892], ["H", "2i", 0.43, 0.642, 0.4419], ["H", "2i", 0.455, 0.7977, 0.0505], ["H", "2i", 0.4923, -0.0276, 0.6264]], "relaxed_in": "r²SCAN+rVV10", "starting_structure": "a calculated one from the Materials Project"}, "values": {"mean_charges_e": {"Al": 2.3, "Ge": 1.41, "C": -0.52, "P": -1.39, "H": 0.02}, "charges_of_unlike_sites_e": {"C1": -0.44, "C2": -0.74, "C3": -0.44, "C4": -0.74, "C5": -0.44, "C6": -0.44, "C7": -0.45, "C8": -0.46, "H1": 0.01, "H2": 0.02, "H3": 0.02, "H4": -0.01, "H5": -0.01, "H6": 0.02, "H7": 0.03, "H8": 0.04, "H9": -0.01, "H10": 0.03, "H11": 0.03, "H12": -0.01, "H13": -0.01, "H14": 0.02, "H15": 0.02, "H16": -0.01, "H17": 0.03, "H18": 0.02, "H19": 0.04, "H20": 0.03, "H21": 0.03, "H22": 0.01, "H23": 0.04, "H24": 0.02}, "mean_basin_volumes_Å3": {"Al": 5.7, "Ge": 13.1, "C": 14.0, "P": 31.6, "H": 7.3}}, "ground_state": {"method": "r²SCAN+rVV10", "program": "our DFT code", "energy_above_hull_meV_per_atom": 81, "magnetic_order": "none"}, "notes_on_the_results": {"notes": ["The basins leave out 2% of the cell, where the density is under 0.001 electrons per bohr³."]}, "run_times": {"this_property": ["Our DFT code, r²SCAN+rVV10 single point with Bader charges (72 atoms, 60 k-points): 48 s on 16 vCPUs (Intel Xeon)."]}}